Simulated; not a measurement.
{"material": "amorphous SiO₂/largely crystalline HfO₂ with an oxide layer of 75% Nb and 25% Sr", "family": "dipole layers between amorphous silica and largely crystalline hafnia", "design": {"dopant": "Sr", "codopant": "Nb", "share": 75}, "added_cations_1e14_per_cm2": {"Nb": 5.44, "Sr": 1.81}, "method": "Learned potentials made this structure. NEP89 quenched the two films, and PET-MAD relaxed them, and then, with every mass set to 25 u, melted the middle of the stack at 5000 K, held it at 3200 K for 4.5 ps, cooled it to 1400 K in 9 ps and then to 100 K, and relaxed it. r²SCAN at 500 eV (PAW, Γ point, dipole correction) then relaxed it for up to 12 steps, towards 0.12 eV/Å. Atoms tagged 0 stayed where the potentials put them, and those tagged 2 moved as one body. The undoped stacks' and crystalline oxides' values were calculated beforehand in the DFT code, with the same PAW files. A threshold shift is the vacuum step of a blank, which is the same stack with a layer of HfO₂, less this stack's.", "check_against_measurements": "This method missed its check: for six elements, differences between mean shifts were 0.32 V off, where 0.25 was allowed and predicting no change gives 0.44. That supports a large change's direction, and not its size. The other quantities are unchecked. No measured shift was compared for Nb. Measured with Sr alone, in other stacks: the most negative of five caps of unknown dose (Kirsch et al., Applied Physics Letters, 2008), whose shifts were 0.25 to 0.6 V in size (Sivasubramani et al., VLSI Symposium 2007).", "limits": "There is no silicon channel, gate metal or fixed charge, and the layer was put at the interface by hand. The potentials have no explicit long-range electrostatics. PET-MAD's energies favour large dipoles more than r²SCAN's do, so it probably exaggerates differences between layers. The slab's free faces can set its gap. The melt's height is fixed by an assumed volume for each oxide, which the added thickness mostly repeats.", "note": "This is one small glass. Its step scatters from glass to glass by 0.6 to 1.2 V, depending on the layer, so only the mean of many is a prediction. A state's shares are as the DFT code divides it among the atoms, and another division would give other shares.", "zero_of_the_shifts": "The blank only adds HfO₂ to HfO₂, which should shift nothing, yet its vacuum step lies 0.26 ± 0.05 V from that of the stack with no layer, for an unknown cause. So the zero of these shifts is unsure by about that much, and those from the blank were mostly more negative than the measured ones.", "threshold_shift_of_all_cells_V": {"mean": -0.516, "standard_error": 0.071, "cells": 128, "mean_from_the_stack_with_no_layer": -0.252}, "r2SCAN": {"vacuum_step_hafnia_less_silica_eV": -1.887, "slab_gap_eV": 2.897, "highest_filled_state_shares": {"O": 0.93, "Si": 0.04, "Hf": 0.0, "Nb": 0.0, "Sr": 0.02}, "lowest_empty_state_shares": {"O": 0.33, "Si": 0.01, "Hf": 0.02, "Nb": 0.63, "Sr": 0.0}, "threshold_shift_V": 0.465, "largest_force_left_eV_per_angstrom": 0.107, "dopants": {"Nb": {"effective_coordination_number": 4.35, "oxygen_bond_angstrom": 1.899, "share_of_its_oxygens_on_Si": 0.26, "share_of_its_oxygens_on_Hf": 0.43}, "Sr": {"effective_coordination_number": 4.66, "oxygen_bond_angstrom": 2.467, "share_of_its_oxygens_on_Si": 0.38, "share_of_its_oxygens_on_Hf": 0.12}}, "Si_O_Si_bridges": 44, "oxygens_on_one_Si": 8, "O_O_bonds": 0}, "structure_from_the_learned_potentials": {"cell_angstrom": [10.5, 10.5, 30.0], "elements": "O O Si O O O O O O Si Si O Si Si Si O O O Si O O O Si O O O Si Si O O Si O O O Si O Si O O Si O O O O O Si O Si O Si Si O O Si Si Si O O O O O Si O O O O Si Si O O O O Hf Hf O Hf O O Hf O Hf O O Hf Hf O Hf O Hf O O O O O O Hf O O O O O Hf O Hf O O Hf Hf O O Hf O O O O O O O O O Hf O O O O Hf O O Hf Hf Hf O O Hf O Hf Hf O O O O O Hf O O O Nb O O O O O O Nb Nb O O Nb Nb Nb Sr O O O O O Sr O O", "tags": "1000010001111101010001000001111010010001110111011001110010010001001010101112121211112221212222111111221111212121222121221211221211112222222211221111111111111111111111111", "positions_angstrom": [[5.499, 4.425, 10.458], [2.27, 1.735, 8.654], [4.449, 5.534, 6.456], [8.019, 7.15, 5.464], [8.524, 3.012, 6.688], [9.994, 7.053, 10.454], [5.318, 6.712, 5.716], [0.569, 9.319, 8.904], [6.514, 10.289, 7.954], [2.908, 0.78, 9.815], [2.596, 7.647, 12.201], [5.886, 8.605, 10.052], [9.799, 1.916, 13.033], [1.525, 10.469, 12.529], [6.81, 8.898, 8.772], [2.992, 0.88, 16.941], [5.598, 1.404, 6.091], [8.317, 9.089, 9.393], [6.651, 0.181, 6.356], [6.735, 7.722, 7.662], [9.37, 0.597, 8.108], [4.732, 2.17, 12.918], [8.494, 4.187, 7.801], [1.124, 5.967, 8.58], [9.398, 8.479, 7.155], [2.342, 7.92, 7.433], [1.857, 1.486, 7.066], [9.644, 3.731, 10.483], [4.292, 1.372, 10.381], [2.753, 6.948, 13.679], [5.066, 3.57, 13.66], [7.057, 4.287, 8.501], [3.849, 4.615, 13.481], [2.818, 5.676, 6.362], [5.484, 4.293, 8.846], [1.859, 4.943, 15.201], [4.62, 2.615, 6.589], [8.17, 0.663, 5.919], [8.886, 5.684, 7.385], [5.558, 8.777, 11.647], [1.524, 8.857, 12.425], [6.557, 8.052, 12.649], [1.88, 10.378, 6.834], [4.021, 8.293, 11.824], [9.682, 2.442, 11.485], [0.757, 6.166, 10.182], [4.791, 5.529, 8.052], [3.152, 5.642, 14.525], [5.644, 10.366, 12.05], [1.972, 9.331, 8.068], [1.638, 6.504, 7.113], [8.193, 4.435, 11.005], [0.04, 0.473, 12.926], [6.726, 3.804, 11.359], [9.27, 1.555, 6.784], [6.573, 7.714, 6.042], [2.092, 6.655, 11.036], [0.367, 1.914, 6.507], [4.869, 4.063, 5.857], [6.657, 2.193, 11.165], [4.868, 2.918, 8.19], [9.285, 6.987, 6.502], [3.149, 9.836, 9.06], [6.392, 4.19, 12.906], [9.59, 3.572, 8.829], [6.321, 9.27, 5.569], [5.317, 1.368, 11.624], [9.541, 9.507, 8.411], [1.954, 0.638, 11.121], [3.066, 2.214, 6.269], [0.425, 4.644, 10.78], [0.346, 6.641, 6.111], [4.981, 4.242, 20.425], [8.428, 4.364, 20.386], [7.057, 7.362, 17.2], [3.146, 0.71, 22.999], [6.663, 0.419, 20.861], [8.395, 9.801, 22.52], [4.84, 9.615, 20.325], [6.644, 7.396, 24.533], [10.094, 1.726, 19.214], [8.453, 2.944, 18.875], [10.173, 5.687, 20.81], [6.76, 1.686, 19.117], [10.145, 5.957, 23.01], [3.141, 4.583, 24.484], [8.399, 3.292, 24.106], [3.236, 3.484, 17.338], [4.897, 8.544, 24.104], [4.731, 8.109, 18.893], [1.397, 7.073, 22.718], [4.894, 1.828, 22.713], [4.896, 7.075, 22.715], [3.143, 9.834, 24.467], [4.164, 5.832, 15.818], [8.433, 9.579, 20.474], [1.401, 2.561, 19.024], [10.174, 0.439, 20.895], [9.54, 8.291, 17.754], [4.695, 5.572, 18.771], [10.144, 7.395, 24.533], [3.146, 5.956, 23.01], [3.012, 0.394, 20.498], [1.456, 4.136, 20.425], [10.038, 8.339, 20.398], [10.133, 3.187, 20.706], [6.644, 5.96, 23.007], [3.361, 1.868, 18.747], [10.149, 2.143, 24.527], [5.016, 0.498, 18.887], [8.396, 8.547, 24.105], [1.092, 9.381, 15.943], [8.4, 4.552, 22.527], [1.4, 1.827, 22.708], [1.391, 9.799, 22.52], [8.412, 0.296, 18.886], [6.648, 9.839, 24.476], [6.819, 8.415, 20.23], [4.901, 9.8, 22.521], [10.15, 4.585, 24.484], [1.365, 9.516, 20.339], [3.145, 2.14, 24.533], [6.575, 5.688, 20.788], [1.5, 5.524, 18.952], [4.891, 4.549, 22.528], [4.895, 3.292, 24.108], [6.647, 4.721, 17.294], [6.646, 4.586, 24.478], [3.115, 6.929, 19.396], [6.406, 6.864, 19.009], [10.349, 6.784, 18.999], [3.196, 5.637, 20.936], [8.394, 7.076, 22.716], [10.147, 0.708, 23.0], [6.645, 2.146, 24.529], [1.396, 8.543, 24.104], [6.645, 0.71, 23.001], [3.148, 7.393, 24.536], [10.145, 9.837, 24.475], [8.397, 1.827, 22.713], [8.415, 5.91, 18.922], [3.307, 3.132, 20.482], [1.398, 3.292, 24.106], [1.396, 4.548, 22.525], [8.736, 3.782, 15.75], [0.14, 2.949, 13.99], [4.771, 4.309, 16.874], [1.544, 8.045, 18.839], [8.42, 1.686, 13.899], [6.987, 1.67, 16.891], [4.224, 9.193, 15.505], [2.501, 0.404, 13.778], [5.268, 3.374, 15.258], [0.016, 4.622, 15.004], [8.054, 5.789, 16.554], [3.114, 8.399, 20.801], [10.002, 5.76, 16.69], [10.102, 9.854, 17.022], [2.785, 10.223, 15.55], [8.452, 1.843, 15.874], [8.532, 6.77, 12.218], [10.133, 5.707, 13.712], [9.97, 1.522, 16.998], [8.666, 10.2, 15.832], [5.178, 2.998, 18.651], [7.74, 6.388, 14.9], [6.589, 8.617, 15.104], [6.692, 3.131, 20.655], [0.668, 10.472, 18.614]]}, "structure_after_r2SCAN": {"cell_angstrom": [10.5, 10.5, 30.0], "elements": "O O Si O O O O O O Si Si O Si Si Si O O O Si O O O Si O O O Si Si O O Si O O O Si O Si O O Si O O O O O Si O Si O Si Si O O Si Si Si O O O O O Si O O O O Si Si O O O O Hf Hf O Hf O O Hf O Hf O O Hf Hf O Hf O Hf O O O O O O Hf O O O O O Hf O Hf O O Hf Hf O O Hf O O O O O O O O O Hf O O O O Hf O O Hf Hf Hf O O Hf O Hf Hf O O O O O Hf O O O Nb O O O O O O Nb Nb O O Nb Nb Nb Sr O O O O O Sr O O", "tags": "1000010001111101010001000001111010010001110111011001110010010001001010101112121211112221212222111111221111212121222121221211221211112222222211221111111111111111111111111", "positions_angstrom": [[5.514, 4.421, 10.454], [2.27, 1.735, 8.654], [4.449, 5.534, 6.456], [8.019, 7.15, 5.464], [8.524, 3.012, 6.688], [10.007, 7.031, 10.424], [5.318, 6.712, 5.716], [0.569, 9.319, 8.904], [6.514, 10.289, 7.954], [2.921, 0.779, 9.788], [2.578, 7.671, 12.108], [5.851, 8.595, 10.01], [9.784, 1.858, 12.877], [1.489, 10.44, 12.415], [6.81, 8.898, 8.772], [2.978, 0.806, 16.697], [5.598, 1.404, 6.091], [8.315, 9.087, 9.397], [6.651, 0.181, 6.356], [6.735, 7.722, 7.662], [9.37, 0.597, 8.108], [4.739, 2.174, 12.78], [8.494, 4.187, 7.801], [1.124, 5.967, 8.58], [9.398, 8.479, 7.155], [2.342, 7.92, 7.433], [1.857, 1.486, 7.066], [9.682, 3.735, 10.452], [4.331, 1.32, 10.318], [2.76, 6.979, 13.578], [5.072, 3.576, 13.499], [7.057, 4.287, 8.501], [3.892, 4.652, 13.287], [2.818, 5.676, 6.362], [5.484, 4.293, 8.846], [1.898, 4.893, 14.999], [4.62, 2.615, 6.589], [8.17, 0.663, 5.919], [8.886, 5.684, 7.385], [5.52, 8.783, 11.592], [1.458, 8.831, 12.311], [6.463, 7.975, 12.575], [1.88, 10.378, 6.834], [3.954, 8.414, 11.739], [9.719, 2.385, 11.344], [0.773, 6.15, 10.167], [4.791, 5.529, 8.052], [3.178, 5.641, 14.355], [5.716, 10.36, 12.011], [1.972, 9.331, 8.068], [1.638, 6.504, 7.113], [8.238, 4.426, 10.98], [-0.002, 0.409, 12.82], [6.773, 3.781, 11.295], [9.27, 1.555, 6.784], [6.573, 7.714, 6.042], [2.131, 6.642, 10.964], [0.367, 1.914, 6.507], [4.869, 4.063, 5.857], [6.706, 2.177, 11.067], [4.868, 2.918, 8.19], [9.285, 6.987, 6.502], [3.149, 9.836, 9.06], [6.451, 4.161, 12.839], [9.59, 3.572, 8.829], [6.321, 9.27, 5.569], [5.373, 1.346, 11.534], [9.541, 9.507, 8.411], [1.923, 0.664, 11.05], [3.066, 2.214, 6.269], [0.473, 4.623, 10.76], [0.346, 6.641, 6.111], [5.006, 4.182, 20.099], [8.454, 4.314, 20.033], [7.075, 7.374, 16.915], [3.176, 0.653, 22.635], [6.713, 0.363, 20.504], [8.426, 9.745, 22.156], [4.878, 9.551, 19.97], [6.675, 7.34, 24.17], [10.124, 1.691, 18.877], [8.475, 2.907, 18.525], [10.221, 5.634, 20.448], [6.791, 1.636, 18.783], [10.176, 5.901, 22.646], [3.172, 4.527, 24.12], [8.429, 3.236, 23.743], [3.232, 3.439, 17.074], [4.927, 8.488, 23.74], [4.75, 8.061, 18.545], [1.427, 7.017, 22.354], [4.924, 1.771, 22.35], [4.926, 7.019, 22.352], [3.174, 9.777, 24.103], [4.185, 5.832, 15.638], [8.469, 9.516, 20.111], [1.425, 2.512, 18.709], [10.185, 0.387, 20.542], [9.515, 8.266, 17.46], [4.697, 5.523, 18.472], [10.174, 7.339, 24.169], [3.176, 5.9, 22.646], [3.039, 0.348, 20.156], [1.477, 4.097, 20.072], [10.072, 8.287, 20.061], [10.149, 3.146, 20.364], [6.675, 5.903, 22.644], [3.381, 1.809, 18.446], [10.18, 2.086, 24.163], [5.055, 0.444, 18.554], [8.426, 8.491, 23.741], [1.052, 9.307, 15.659], [8.431, 4.495, 22.164], [1.43, 1.771, 22.344], [1.421, 9.742, 22.156], [8.451, 0.238, 18.519], [6.678, 9.783, 24.112], [6.837, 8.368, 19.885], [4.931, 9.744, 22.157], [10.181, 4.529, 24.121], [1.38, 9.463, 19.984], [3.176, 2.083, 24.17], [6.603, 5.632, 20.443], [1.536, 5.472, 18.592], [4.922, 4.493, 22.164], [4.925, 3.236, 23.745], [6.663, 4.759, 17.048], [6.676, 4.53, 24.114], [3.128, 6.893, 19.046], [6.413, 6.813, 18.678], [10.384, 6.728, 18.632], [3.211, 5.594, 20.583], [8.424, 7.02, 22.352], [10.178, 0.652, 22.637], [6.676, 2.089, 24.166], [1.426, 8.486, 23.741], [6.676, 0.654, 22.638], [3.178, 7.337, 24.172], [10.175, 9.781, 24.112], [8.427, 1.77, 22.35], [8.442, 5.892, 18.604], [3.33, 3.087, 20.165], [1.429, 3.235, 23.742], [1.426, 4.491, 22.161], [8.727, 3.809, 15.523], [0.119, 2.858, 13.864], [4.774, 4.281, 16.666], [1.561, 8.004, 18.485], [8.357, 1.691, 13.666], [6.963, 1.641, 16.592], [4.196, 9.086, 15.298], [2.515, 0.381, 13.611], [5.264, 3.34, 15.082], [0.059, 4.579, 14.794], [8.091, 5.794, 16.29], [3.137, 8.352, 20.446], [10.05, 5.744, 16.462], [10.068, 9.83, 16.717], [2.765, 10.121, 15.336], [8.45, 1.873, 15.617], [8.49, 6.78, 12.126], [10.188, 5.626, 13.477], [10.001, 1.506, 16.681], [8.651, 10.221, 15.536], [5.207, 2.947, 18.339], [7.84, 6.434, 14.648], [6.577, 8.683, 14.921], [6.728, 3.077, 20.322], [0.684, 10.432, 18.281]]}, "run_times": ["melt and quench of 2 cells with the learned potential PET-MAD, 64 runs (169 atoms): 2,205 to 4,944 s each on 4 vCPUs (AMD EPYC, Intel Xeon).", "r²SCAN relaxation, 128 runs (169 atoms): 111 to 1,099 s each on 16 vCPUs (AMD EPYC, Intel Xeon).", "HSE06 single point, 4 runs (169 atoms): 455 to 618 s each on 16 vCPUs (AMD EPYC)."]}